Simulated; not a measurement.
{"formula": "BaLaFeTiO6", "space_group": "F-43m", "property": "magnetic ordering temperature, exchange couplings and magnons", "method": {"name": "r²SCAN+U (U = 2.5 eV on Fe and 1.4 eV on Ti) fit to collinear orders' energies, with a classical Monte Carlo", "program": "The DFT code and UppASD 6.0.2", "known_error": "On oxides and fluorides with a U it was mostly too low, and came within a quarter of the measured ordering temperature for 7 of 9 in our first test but only 1 of 11 in a second, where it gave 0.1 to 2 times the measured one, and it was far too high for a ferromagnetic iodide."}, "notes": ["The couplings are from the energies of collinear orders, with the relaxed crystal held. 10 runs were made, in cells of up to 40 atoms. The k-meshes have 16 to 36 points.", "The magnons are from linear spin-wave theory without anisotropy.", "The Curie–Weiss temperature is much rougher than an ordering temperature, and can have the wrong sign where couplings compete.", "A coupling's neighbours are the number of such pairs that an atom of its first site has, on average.", "With the same couplings, quantum spins S would have mean-field and Curie–Weiss temperatures (S + 1)/S times as large as these classical ones.", "With a U the couplings and magnons may still be too strong. Classical spins order too low, which can hide that in the temperature.", "The remaining notes are on the crystal's structure and ground state.", "In our tests on oxides, the gap in r²SCAN with a U missed measured ones by 0.5 eV on average, and was about as often too wide as too narrow.", "r²SCAN+U can choose the wrong magnetic order, or give one to a crystal that really has none."], "values": {"neel_temperature_K": 50, "mean_field_temperature_K": 68, "curie_weiss_temperature_K": -89, "model_keeps_the_order": true, "magnon_bandwidth_meV": 8.1, "fastest_magnon_speed_km_per_s": 5.7, "mean_spins_with_what_they_induce_μB": {"Fe": 5.0}, "chief_couplings": [{"pair": "Fe–Fe", "distance_Å": 5.61, "neighbours": 12, "spins": "half opposed", "J_meV": -0.45}, {"pair": "Fe–Fe", "distance_Å": 7.93, "neighbours": 6, "spins": "opposed", "J_meV": -2.94}]}, "structure": {"cell": {"a": 7.931}, "sites": [["Ba", "4a", 0, 0, 0], ["La", "4b", 0.5, 0.5, 0.5], ["Fe", "4c", 0.25, 0.25, 0.25], ["Ti", "4d", 0.75, 0.75, 0.75], ["O", "24g", 0.5034, 0.25, 0.25]], "relaxed_in": "r²SCAN+U (U = 2.5 eV on Fe and 1.4 eV on Ti)", "starting_structure": "a calculated one from the Materials Project"}, "ground_state": {"method": "r²SCAN+U", "program": "dft", "energy_above_hull_meV_per_atom": 51, "magnetic_order": "antiferromagnetic"}, "notes_on_the_results": {"notes": ["They are fitted to E = −Σ J e·e over pairs of unit vectors, so a positive J favours parallel spins. There are 2 couplings, out to 7.9 Å, which take in those of longer bonds. The fit misses the energies by 0.16 meV per spin, where those energies span 20 meV per spin.", "All of one atom's couplings add up to: Fe +17.6 meV. In such a sum each counts as positive where it favours this order. In the model, parallel spins lie 20 meV per spin above this order, with the structure held.", "In the model this order is stable against every small turn, so no spiral, canting or other order lies lower."]}, "run_times": {"this_property": ["r²SCAN+U single point, 8 runs (spin-polarised): from 15 s (20 atoms, 32 k-points) to 52 s (40 atoms, 16 k-points) on 4 vCPUs (AMD EPYC), summing to 3.4 min.", "r²SCAN+U single point, 2 runs (40 atoms, 16 k-points, spin-polarised): 12 to 17 s each on 16 vCPUs (AMD EPYC).", "UppASD, classical Heisenberg Monte Carlo temperature scan with the model's ground state and spin waves (2 spins and 18 couplings per cell, supercells of some thousands of spins): 24 s on 16 vCPUs (AMD EPYC).", "Together these used 28 vCPU-minutes."]}}